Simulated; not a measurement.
{"formula": "LaNiRhSb2", "space_group": "P4/nmm", "property": "plasma frequency and Fermi velocity", "method": {"name": "r²SCAN", "program": "The DFT code and BoltzTraP2 26.3.1", "known_error": "In our tests on 28 metals, its plasma frequencies missed the measured ones by 13% in the median and were mostly too high, most of all in the magnets Fe and FeSn, at 1.7 and 2.6 times the measured."}, "notes": ["BoltzTraP2 interpolated the bands from 2310 irreducible k-points. The sums over the Fermi surface are at 300 K, without spin–orbit coupling. The plasma frequency is Drude's, unscreened. All electrons are taken to have one mean free path λ, which isn't calculated. Correlations that make electrons heavier are left out.", "These are the figures of the magnetic order that is given, and can change much with that order.", "The remaining notes are on the crystal's structure and ground state.", "The magnetic orders were compared without spin–orbit coupling, which is strong on Rh, and can change which is lowest."], "caution": "The crystal's structure or ground state is in some doubt; see the notes after the results.", "values": {"plasma_frequency_eV": 3.07, "rms_fermi_velocity_1e5_m_per_s": 4.67, "resistivity_times_mean_free_path_1e-16_ohm_m2": 26.8, "lowest_plasma_frequency_eV": 2.38, "highest_plasma_frequency_eV": 3.37, "resistivity_times_mean_free_path_along_best_axis_1e-16_ohm_m2": 21.7, "resistivity_times_mean_free_path_along_worst_axis_1e-16_ohm_m2": 50.5}, "structure": {"origin_choice": 2, "cell": {"a": 4.524, "c": 10.209}, "sites": [["La", "2c", 0.25, 0.25, 0.2466], ["Ni", "2c", 0.25, 0.25, 0.6162], ["Rh", "2a", 0.75, 0.25, 0], ["Sb", "2b", 0.75, 0.25, 0.5], ["Sb", "2c", 0.25, 0.25, 0.8622]], "relaxed_in": "r²SCAN", "starting_structure": "a calculated one from the Open Quantum Materials Database"}, "ground_state": {"method": "r²SCAN", "program": "dft", "energy_above_hull_meV_per_atom": 0, "magnetic_order": "antiferromagnetic", "kind_of_order_is_decided_in_this_method": false}, "notes_on_the_results": {"notes": ["The plasma frequency is 3.37 eV in the ab plane and 2.38 along c, with a root mean square of 3.07. On their own k-mesh, these sums have 0.35 states per eV and atom at the Fermi level.", "The resistivity times λ is 21.7 × 10⁻¹⁶ Ω m² in the ab plane and 50.5 along c, with a harmonic mean of 26.8.", "The remaining notes are on the crystal's structure and ground state.", "The magnetic order is undecided, since the lowest states are too close to rank with confidence. DFT often gives a metal weak moments that the real one lacks, so this one's may not be real."]}, "run_times": {"this_property": ["r²SCAN single point with band energies, 20 runs (20 atoms, 256 k-points, spin-polarised): from 63 s (bands at 33 k-points) to 3.5 min (bands at 320 k-points) on 16 vCPUs (AMD EPYC), summing to 43 min.", "BoltzTraP2, band interpolation and Boltzmann transport, 6 runs (20 atoms, 20 bands): from 4 s (33 irreducible k-points) to 37 s (2,310 irreducible k-points) on 4 vCPUs (AMD EPYC), summing to 70 s.", "Together these used 12 vCPU-hours."]}}